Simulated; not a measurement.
{"material": "amorphous Hf₇₉Ti₁₂Zr₉ oxide", "family": "amorphous high-κ oxides", "design": {"base": "Hf", "second": "Zr", "second_percent": 9, "third": "Ti", "third_percent": 12, "fourth": null, "fourth_percent": 0, "nitrogen": 0}, "nominal_atomic_percent": {"Hf": 26.33, "O": 66.67, "Ti": 4.0, "Zr": 3.0}, "method": "One cell of this glass, which learned potentials quenched from the melt and DFT then relaxed. One cell's values scatter about the glass's. Springs kept the hot anions from pairing. So fast a quench leaves more disorder than a real glass has, and the composition may really crystallise or unmix. VASP then calculated the cells in r²SCAN+rVV10 at one k-point, without spin. A cell counts as relaxed if no force is over 0.15 eV/Å. A learned potential proposes how the ions follow a strain or a field, and directions in which it slides are pinned. That can leave one cell's modulus a fifth too high. The moduli are Voigt's averages, an upper bound. Neighbours are counted within 1.32 times the cation's usual distance to its three nearest anions, and their means are over the cations. The mean bond length averages each kind of bond's median. The formation energy is from the elements' crystals and molecules, whose runs had their own cutoff and k-meshes, with no correction. The electrons' responses are plain r²SCAN's. The spectrum is of independent electrons on a finer mesh, with the empty bands raised by HSE06's shift. Tauc's line is fitted where α is 30,000 to 200,000 per cm, and no gap is given where it ends well below the cells' lowest transitions. The index is at 633 nm, from ε∞ in a finite field, with that spectrum's dispersion.", "check_against_measurements": {"summary": "Against measurements on dense films and bulk glasses of oxides and oxynitrides, this method's mean error, and its root-mean-square error in a change, were: density 1% low and 5% (45 cases); Young's modulus 18% low and 21% (29 cases); index 1% high and 3% (34 cases); dielectric constant κ 3% low and 37% (76 cases); Tauc gap 13% low and 23% (31 cases, and 1 with no value). Over amorphous materials of all sorts, they were 1% high and 2% for 50 bond lengths, and 1% high and 13% for 53 coordination numbers. No formation energy or thermal conductivity was compared.", "properties": {"density": {"bar": "met", "least_change_taken_as_resolved": "12%"}, "Young's modulus": {"bar": "missed, with an error in a change of 21% (23% among films), against a bar of 11% and 64% for predicting no change", "least_change_taken_as_resolved": "26%"}, "refractive index": {"bar": "missed, with an error in a change of 4.1% among films, against a bar of 3.5% and 19% for predicting no change", "least_change_taken_as_resolved": "7%"}, "dielectric constant κ": {"bar": "missed, with an error in a change of 37% (45% among films), against a bar of 15% and 90% for predicting no change", "least_change_taken_as_resolved": "57%"}, "Tauc gap": {"bar": "missed, with an error in a change of 23%, against a bar of 9% and 39% for predicting no change", "least_change_taken_as_resolved": "26%"}, "mean bond length": {"bar": "missed, with an error in a change of 2.7% among films, against a bar of 2% and 22% for predicting no change", "least_change_taken_as_resolved": "4%"}, "mean coordination number": {"bar": "missed, with an error in a change of 13% (15% among films), against a bar of 10% and 69% for predicting no change", "least_change_taken_as_resolved": "17%"}}}, "atoms_in_the_cell": {"Hf": 26, "O": 66, "Ti": 4, "Zr": 3}, "density_g_per_cm3": 8.571, "youngs_modulus_gpa": 140.886, "mean_coordination": 6.333, "mean_bond_length_angstrom": 2.084, "formation_energy_ev_per_atom": -3.664, "static_dielectric_constant": 25.074, "refractive_index": 2.159, "tauc_gap_ev": 4.467, "bulk_modulus_gpa": 128.243, "shear_modulus_gpa": 53.492, "electronic_dielectric_constant": 4.506, "hse06_gap_between_levels_at_gamma_ev": 4.254, "failures": [], "structure_from_the_learned_potential": {"cubic_cell_side_angstrom": 10.642, "positions_angstrom": {"Hf": [[7.302, 3.854, 3.794], [6.114, 3.398, 8.426], [8.805, 1.166, 3.466], [2.998, 3.179, 10.598], [9.656, 10.103, 6.688], [3.499, 4.905, 2.894], [4.797, 4.576, 5.927], [5.143, 7.341, 8.435], [7.191, 9.158, 4.73], [4.994, 1.637, 4.458], [0.991, 9.35, 4.014], [7.753, 6.587, 6.263], [3.325, 7.815, 1.21], [2.921, 0.254, 6.482], [1.569, 2.571, 4.406], [4.241, 7.946, 4.482], [6.298, 10.532, 7.383], [4.82, 0.453, 9.96], [1.58, 7.94, 7.025], [8.764, 6.855, 2.484], [8.984, 4.402, 9.575], [8.293, 0.565, 10.039], [0.376, 5.565, 5.081], [5.935, 5.679, 0.883], [10.5, 9.481, 0.988], [0.58, 1.673, 9.012]], "O": [[3.248, 1.113, 0.408], [3.259, 7.601, 8.06], [1.361, 10.294, 2.018], [5.544, 5.339, 7.712], [7.731, 10.087, 3.01], [1.032, 7.47, 5.008], [8.353, 9.356, 0.242], [3.2, 8.933, 5.858], [4.511, 9.402, 0.717], [4.601, 6.573, 2.328], [3.922, 6.013, 4.735], [8.504, 2.982, 2.324], [1.725, 0.412, 8.018], [5.936, 7.996, 6.088], [4.35, 0.449, 7.952], [8.056, 3.677, 7.868], [6.832, 1.85, 3.793], [9.983, 10.62, 4.593], [8.744, 2.868, 5.015], [4.719, 6.845, 10.32], [0.58, 3.509, 5.933], [8.708, 8.385, 6.073], [2.821, 8.447, 3.1], [9.297, 5.317, 6.192], [5.643, 8.811, 3.393], [10.514, 8.524, 8.049], [9.826, 1.453, 7.364], [2.764, 2.695, 2.608], [10.581, 3.662, 8.39], [4.371, 4.294, 1.103], [3.161, 4.488, 6.999], [6.969, 4.604, 10.08], [1.057, 2.457, 0.348], [9.169, 2.41, 10.189], [7.748, 0.098, 5.913], [4.774, 2.601, 9.715], [9.433, 0.73, 1.499], [6.733, 5.149, 5.284], [9.904, 6.13, 9.222], [3.268, 2.139, 5.584], [7.797, 7.322, 4.128], [9.752, 7.453, 0.619], [2.311, 2.769, 8.746], [6.506, 0.512, 0.479], [0.099, 2.234, 3.099], [8.262, 9.926, 8.344], [0.975, 9.754, 6.102], [5.217, 0.005, 5.576], [10.158, 8.534, 2.826], [5.053, 3.74, 3.926], [10.061, 4.586, 0.734], [1.537, 8.128, 0.284], [7.457, 7.078, 8.276], [5.715, 9.253, 8.895], [2.163, 5.935, 1.668], [5.657, 2.825, 6.536], [1.872, 4.561, 4.074], [10.388, 10.636, 9.901], [2.121, 0.505, 4.223], [6.763, 1.34, 8.711], [7.284, 5.239, 2.343], [4.472, 0.585, 2.852], [2.09, 5.065, 9.751], [1.058, 6.009, 7.079], [7.036, 7.433, 1.18], [9.89, 5.589, 3.437]], "Ti": [[2.824, 0.849, 2.243], [1.719, 4.479, 7.994], [10.074, 2.696, 1.365], [9.454, 3.206, 6.649]], "Zr": [[0.738, 6.153, 0.244], [6.474, 9.353, 1.535], [8.942, 8.013, 9.243]]}}, "structure_relaxed_by_dft": {"cubic_cell_side_angstrom": 10.608, "positions_angstrom": {"Hf": [[7.212, 3.748, 3.723], [6.12, 3.563, 8.553], [8.724, 1.084, 3.509], [3.007, 3.215, 10.573], [9.635, 10.051, 6.686], [3.496, 4.873, 2.898], [4.753, 4.297, 5.904], [5.181, 7.514, 8.328], [7.084, 9.053, 4.854], [4.732, 1.571, 4.017], [1.037, 9.286, 4.02], [7.573, 6.411, 6.314], [3.326, 7.772, 1.167], [2.947, 0.244, 6.372], [1.571, 2.543, 4.387], [4.194, 7.774, 4.45], [6.204, 0.586, 7.136], [4.872, 0.439, 9.845], [1.598, 7.881, 6.998], [8.673, 6.885, 2.567], [9.039, 4.4, 9.554], [8.271, 0.574, 10.042], [0.361, 5.519, 5.032], [5.929, 5.721, 0.907], [10.402, 9.415, 1.021], [0.567, 1.675, 8.996]], "O": [[3.166, 1.033, 0.194], [3.238, 7.683, 8.103], [1.275, 10.299, 2.091], [5.718, 5.384, 7.538], [7.743, 9.904, 3.102], [1.084, 7.394, 4.954], [8.318, 9.32, 0.263], [3.211, 8.864, 5.806], [4.52, 9.308, 0.56], [4.586, 6.572, 2.392], [3.894, 5.821, 4.786], [8.488, 2.92, 2.343], [1.612, 0.54, 7.793], [5.789, 7.805, 6.055], [4.256, 0.66, 7.873], [8.052, 3.745, 7.868], [6.685, 1.728, 3.662], [10.011, 0.003, 4.611], [8.626, 2.775, 5.006], [4.791, 6.836, 10.228], [0.546, 3.453, 5.861], [8.561, 8.346, 6.202], [2.806, 8.41, 3.05], [9.248, 5.295, 6.132], [5.567, 8.784, 3.462], [10.526, 8.49, 8.017], [9.718, 1.473, 7.354], [2.923, 2.595, 2.63], [10.585, 3.66, 8.349], [4.386, 4.328, 1.104], [3.396, 4.491, 7.317], [7.025, 4.638, 10.115], [1.133, 2.412, 0.483], [9.231, 2.386, 10.152], [7.713, 0.138, 5.827], [4.764, 2.654, 9.734], [9.348, 0.692, 1.534], [6.674, 4.941, 5.26], [9.951, 6.132, 9.222], [3.417, 2.421, 5.472], [7.727, 7.204, 4.266], [9.65, 7.401, 0.671], [2.287, 2.769, 8.763], [6.481, 0.508, 0.515], [0.125, 2.165, 3.096], [8.342, 9.983, 8.374], [0.981, 9.637, 6.062], [5.07, 0.167, 5.437], [10.134, 8.488, 2.885], [5.061, 3.664, 3.811], [10.065, 4.52, 0.758], [1.495, 8.124, 0.365], [7.4, 7.095, 8.339], [5.695, 9.459, 8.608], [2.199, 5.914, 1.669], [5.81, 2.64, 6.705], [1.815, 4.502, 3.966], [10.43, 10.599, 9.94], [2.283, 0.54, 4.332], [6.776, 1.503, 8.851], [7.276, 5.225, 2.359], [4.35, 0.371, 2.499], [2.083, 5.049, 9.813], [1.16, 5.913, 6.993], [6.967, 7.468, 1.296], [9.899, 5.606, 3.36]], "Ti": [[2.7, 0.834, 1.947], [1.788, 4.495, 8.058], [10.046, 2.635, 1.395], [9.395, 3.189, 6.617]], "Zr": [[0.684, 6.144, 0.351], [6.398, 9.377, 1.617], [8.913, 8.044, 9.191]]}}, "run_times": ["melt and quench on the learned potential PET-MAD-S 1.6 (with VASP's single points, to correct its pressure), 6 runs (99 to 102 atoms): 3,464 to 5,267 s each on 4 vCPUs (AMD EPYC, Intel Xeon).", "r²SCAN+rVV10 relaxation in VASP, 6 runs (99 to 102 atoms): 339 to 4,002 s each on 16 vCPUs (AMD EPYC, Intel Xeon).", "r²SCAN response to a field in VASP, 4 runs (99 atoms): 981 to 1,958 s each on 16 vCPUs (AMD EPYC, Intel Xeon).", "r²SCAN+rVV10 force constants in VASP, 4 runs (99 atoms): 556 to 993 s each on 16 vCPUs (AMD EPYC, Intel Xeon).", "r²SCAN+rVV10 elastic constants in VASP, 5 runs (99 to 102 atoms): 980 to 2,134 s each on 16 vCPUs (AMD EPYC, Intel Xeon).", "HSE06 levels in VASP, 4 runs (99 atoms): 174 to 336 s each on 16 vCPUs (AMD EPYC).", "r²SCAN optical spectrum in VASP, 4 runs (99 atoms): 837 to 1,079 s each on 16 vCPUs (AMD EPYC).", "r²SCAN+rVV10 elastic constants in VASP, with no result: 1,467 s on 16 vCPUs (AMD EPYC)."]}